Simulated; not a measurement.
{"title": "HF splitting its H–F bond, from starts over Ga and NH, on bare GaN(10-10) (after 1 HF)", "sort": "an anion's further protonation", "process": "chemical etching, by neutral molecules or atoms in a vacuum, with no ions, light or solvent", "equation": "*NH + HF(g) → F (on 1 Ga) + *NH–H", "notation": "A star marks an atom that is bound to the rest of the solid, a dot a dangling bond, and (g) one molecule or atom in the gas. A cation is written with every halogen that touches it, shared ones included, and without its other anions, so that isn't its valence.", "surface": "bare GaN(10-10). The surface had already been through *Ga + *N + HF(g) → *Ga–F + *N–H. Each earlier step gave the lowest such product that a search found, whatever its barrier.", "molecules": ["HF, hydrogen fluoride"], "series": [{"series": "A molecule parts over two of the surface's atoms (the etchant: HF; the proton's relay: none; the earlier steps: 1 × HF on one anion; the atoms to which its halves are drawn: a cation and NH)", "what_changes": "the surface and its site", "here": "bare GaN(10-10); Ga and NH"}, {"series": "A molecule parts over two of the surface's atoms (the etchant: HX; the proton's relay: none; the surface: bare GaN(10-10); the earlier steps: 1 × HX on one N; the atoms to which its halves are drawn: Ga and NH)", "what_changes": "the halogen X", "here": "F"}], "method": {"slab": "The slab was cut from the bulk crystal, with 4 bilayers and a bare, relaxed back. The lowest 2 are held. For this record DFT relaxed all but the 48 held atoms of the slab's 98 (Ga₄₈N₄₈HF), in a periodic cell of 10.85 by 10.35 Å at 118° (0.99 nm²) that is 25 Å high. The cell's sides and the held atoms' places were set beforehand, with our DFT code, another plane-wave PAW code.", "dft": "Plane-wave PAW DFT in VASP 6.6.1, with a cutoff of 500 eV, the Γ point alone, Gaussian smearing of 0.01 eV and a dipole correction. Each gas is one molecule in a box, at the same cutoff. The PAW datasets are VASP's F_GW_new, Ga_d, H_GW and N_GW_new, whose projectors are applied in real space on slabs. Structures were converged on r²SCAN+rVV10's own forces, to 0.03 eV/Å unless a doubt says otherwise, by our optimiser, in which a learned potential only chooses the next point. Each energy is then a single point from a fresh start, with its total moment held at a whole number. Where a closed shell on a slab had orbitals that polarise easily, or a narrow gap, a start with opposed moments was tried too, and a triplet if that won, if the gap was narrow or, in r²SCAN+rVV10, if one atom had filled and empty levels close together. A molecule with a small gap was tried at other total moments. Other methods began from r²SCAN+rVV10's moments, and on a slab kept an open shell's total. The lowest state is given, and that search can miss a lower one. The values in HSE06-D3(BJ), rev-vdW-DF2 and RPBE are such single points on r²SCAN+rVV10's structures, and not those methods' own minima or saddles. RPBE has no dispersion term, so can put a state that dispersion binds, as it does a large adsorbed molecule, far too high. Short launches in RPBE start each run, seed its spins, and print the charges of r²SCAN+rVV10's orbitals, which they then hold still. Their energies and forces, of which VASP can warn, aren't used. HSE06's exact exchange is on VASP's coarser grid (PRECFOCK = Fast), which by an estimate puts about 1% of such cases off by 0.02 to 0.05 eV, or over 10% of a small value.", "search": "Paths were searched with the potential PET-MAD (PET-MAD-S 1.6, learned from r²SCAN without spin), with D3(BJ) added. From 6 choices of reacting atoms it relaxed 98 poses with the bonds half made, tried to climb from 7 of them to saddles, and drove the bonds from 10 other starts, and found 4 paths, repeats included. The choices were of these sorts: over two bonded atoms; over two atoms that aren't bonded. 3 of the lowest paths were then tried in DFT. The record gives one that runs downhill from the gas if there is one, and otherwise the lowest, preferring those without side reactions. Each saddle has a negative curvature in DFT, and was followed down on both sides. A lower path, or another reaction altogether, may exist. Any barrier between the gas and the path's start wasn't searched for in DFT. Beside those counts, a second search from 27 new starts, with another learned potential, offered DFT no further path.", "zero_point_terms": "They are harmonic, from the vibrations of 11 atoms at and around the reacting bonds, with all the others held. DFT's are from central differences of 0.03 Å, which soften the turning of an X–H, so that a free H₂'s or HF's reads up to about 200i cm⁻¹. "}, "known_errors": ["This sort of step hasn't been checked against measurements. Where 17 saddles from the same search were set against experiments, mostly for small molecules on silicon and metals, r²SCAN+rVV10's energy from the gas was off by 0.38 eV on average (70% of their mean size), and too low in 16. These checks, and any counts of repeated searches, are from calculations in our DFT code, another code. The quickest 26 of 28 steps that were searched afresh in both codes had the same sort of outcome, though in one a search found only a part of the path. Their r²SCAN+rVV10 barriers and other energies differed by a mean 0.018 eV (under 2%), and by at most 0.05 eV but for two reaction energies (0.13 and 0.28 eV), whose searches probably found different products. The other 2 weren't compared.", "In a random 44 steps with a whole barrier, a harder search from another seed moved that by a mean 0.04 eV (3%), and lowered no highest saddle by over 0.05 eV, but in two it found only a barrier 0.3 or 0.5 eV (5 or 48%) higher. Of eight with a partial or stray path, it lowered one by 1.05 eV (75% of those barriers' mean). Of 11 with no barrier, it gave a saddle in one. ", "Energies are electronic ones, extrapolated to no smearing, with no zero-point, thermal or entropy terms and no spin–orbit coupling. They hold for this slab and coverage, and the slab's size wasn't varied for this case.", "A surface that earlier steps prepared may not be in its lowest form. "], "doubts": ["Some of these results are doubtful; see the notes after them."], "reacting_bonds": {"mechanism_searched": "The molecule's F is drawn towards Ga, but may end elsewhere. Its H goes to NH.", "site_and_mechanism": "over two atoms that aren't bonded", "bonds_to_form": ["N91–H100"], "bonds_to_break": ["F99–H100"], "pairs_that_the_search_drew_together": ["Ga86–F99"]}, "outcome": "One saddle was found on the path.", "values": [{"quantity": "barrier", "definition": "The energy of the saddle less that of the adsorbed complex. The path itself starts 0.93 eV above the latter, and no barrier between those two was calculated.", "eV": {"r²SCAN+rVV10": 0.96, "HSE06-D3(BJ)": 0.97, "rev-vdW-DF2": 0.95, "RPBE": 0.92}, "agreement": "The slab's 3 methods with dispersion span 0.02 eV, or 2% of r²SCAN+rVV10's value.", "zero_point_term_to_add_eV": {"r²SCAN+rVV10": -0.07}}, {"quantity": "saddle's energy from the gas", "definition": "The energy of the saddle less that of the reactants apart. It's negative where the saddle lies below the gas's level.", "eV": {"r²SCAN+rVV10": -0.3, "HSE06-D3(BJ)": -0.14, "rev-vdW-DF2": -0.14, "RPBE": 0.26}, "agreement": "The slab's 3 methods with dispersion agree on the sign, and span 0.16 eV, or 53% of r²SCAN+rVV10's value. RPBE, without dispersion, has the opposite sign to r²SCAN+rVV10.", "zero_point_term_to_add_eV": {"r²SCAN+rVV10": -0.02}}, {"quantity": "reverse barrier", "definition": "The energy of the saddle less that of the path's end.", "eV": {"r²SCAN+rVV10": 1.13, "HSE06-D3(BJ)": 1.19, "rev-vdW-DF2": 1.09, "RPBE": 1.21}, "agreement": "The slab's 3 methods with dispersion span 0.10 eV, or 9% of r²SCAN+rVV10's value.", "zero_point_term_to_add_eV": {"r²SCAN+rVV10": -0.14}}, {"quantity": "adsorption energy", "definition": "The energy of the adsorbed complex less that of the reactants apart. It's negative where the gas binds, before it reacts. Only places near the reacting sites were searched.", "eV": {"r²SCAN+rVV10": -1.27, "HSE06-D3(BJ)": -1.11, "rev-vdW-DF2": -1.09, "RPBE": -0.67}, "agreement": "The slab's 3 methods with dispersion agree on the sign, and span 0.18 eV, or 14% of r²SCAN+rVV10's value. RPBE, without dispersion, has the same sign as r²SCAN+rVV10.", "zero_point_term_to_add_eV": {"r²SCAN+rVV10": 0.05}}, {"quantity": "reaction energy", "definition": "The energy of the path's end less that of the reactants apart. It's negative where the step releases energy. The product is the minimum in which this path ends, and may not be the lowest.", "eV": {"r²SCAN+rVV10": -1.43, "HSE06-D3(BJ)": -1.34, "rev-vdW-DF2": -1.23, "RPBE": -0.95}, "agreement": "The slab's 3 methods with dispersion agree on the sign, and span 0.20 eV, or 14% of r²SCAN+rVV10's value. RPBE, without dispersion, has the same sign as r²SCAN+rVV10.", "zero_point_term_to_add_eV": {"r²SCAN+rVV10": 0.12}}], "rate_constants": {"about": "log₁₀ of rates in s⁻¹ over one saddle at one site, by harmonic transition-state theory. Each takes its method's energies, and r²SCAN+rVV10's quantum vibrations of the atoms that the zero-point terms cover, with those under 50 cm⁻¹ raised to that. The spread is that of the methods with dispersion. It isn't the whole error, since tunnelling, other paths, anharmonic motion and the other atoms' entropy are left out. None is given where a barrier is too low for the theory, or from a molecule that the method binds by under 3kT. They haven't been checked against measurements, and aren't rates of growth or etching.", "tables": [{"of": "From the gas over the saddle. It's for a free site and an ideal gas at 1 Torr, and holds while adsorbed molecules mostly desorb again. None is given where they would mostly fill the site.", "rates": [{"celsius": 250, "log10_per_second": {"r²SCAN+rVV10": null, "HSE06-D3(BJ)": null, "rev-vdW-DF2": 4.2, "RPBE": 0.5}}, {"celsius": 600, "log10_per_second": {"r²SCAN+rVV10": 4.6, "HSE06-D3(BJ)": 3.7, "rev-vdW-DF2": 3.6, "RPBE": 1.4}, "spread_in_decades": 1.0}]}, {"of": "From the adsorbed complex over the saddle. The molecule can desorb instead, so this doesn't rank gases by how readily they react.", "rates": [{"celsius": 25, "log10_per_second": {"r²SCAN+rVV10": -2.3, "HSE06-D3(BJ)": -2.5, "rev-vdW-DF2": -2.1, "RPBE": -1.6}, "spread_in_decades": 0.4}, {"celsius": 250, "log10_per_second": {"r²SCAN+rVV10": 4.3, "HSE06-D3(BJ)": 4.2, "rev-vdW-DF2": 4.4, "RPBE": 4.7}, "spread_in_decades": 0.2}, {"celsius": 600, "log10_per_second": {"r²SCAN+rVV10": 7.9, "HSE06-D3(BJ)": 7.8, "rev-vdW-DF2": 7.9, "RPBE": 8.1}, "spread_in_decades": 0.1}]}, {"of": "Backwards from the path's end over the saddle.", "rates": [{"celsius": 25, "log10_per_second": {"r²SCAN+rVV10": -4.1, "HSE06-D3(BJ)": -5.3, "rev-vdW-DF2": -3.5, "RPBE": -5.5}, "spread_in_decades": 1.8}, {"celsius": 250, "log10_per_second": {"r²SCAN+rVV10": 3.1, "HSE06-D3(BJ)": 2.5, "rev-vdW-DF2": 3.5, "RPBE": 2.4}, "spread_in_decades": 1.0}, {"celsius": 600, "log10_per_second": {"r²SCAN+rVV10": 7.0, "HSE06-D3(BJ)": 6.6, "rev-vdW-DF2": 7.2, "RPBE": 6.6}, "spread_in_decades": 0.6}]}]}, "notes": ["A separate search over sites and conformers found no product of this equation alone that lies more than 0.05 eV below this path's."], "states": {"about": "All of these are r²SCAN+rVV10's, unless a key names another method. An atom's number is its place in the cell, and a bonded neighbour is any atom within about 1.3 times the sum of the covalent radii, which at a saddle can be a mere contact. Energies count from the surface before the step, with any arriving gas far away. An imaginary wavenumber is from DFT's curvature along a direction that the optimiser's model gave, so its size is roughly a lower limit. Stiff vibrations are the harmonic ones above 1300 cm⁻¹, of the atoms around the reacting bonds alone. A slab's gap and edges are those of the whole thin slab at its k-points, surface states and underside included, so they aren't the material's own. Where a molecule has no bound empty level, its LUMO is a state of its box. The dipole is the whole cell's, and is positive where its positive end is on top. Bader's charges are from VASP's smooth valence density, in basins that critic2 found, and in tests lay up to 0.23 e from those of our DFT code (about 6% of Si's, and 10% of H's). ", "in_order": [{"state": "the surface before the step", "is": "a minimum", "stiff_vibrations_per_cm": [3430], "bonded_neighbours_Å": {"Ga86": "N92 1.80, N80 1.90, N82 1.90", "N91": "H98 1.02, Ga76 1.94, Ga74 1.94, Ga85 1.95"}, "bader_charges_e": {"Ga86": 1.49, "N91": -1.52}, "gap_eV": {"r²SCAN+rVV10": 1.98, "HSE06-D3(BJ)": 2.89}, "band_edges_from_the_vacuum_eV": {"r²SCAN+rVV10": {"highest_filled": -6.35, "lowest_empty": -4.37}, "HSE06-D3(BJ)": {"highest_filled": -6.82, "lowest_empty": -3.93}}, "dipole_e_Å": -0.26}, {"state": "the arriving gas", "is": "a molecule of HF", "lengths_Å": {"F99–H100": 0.92}, "stiff_vibrations_per_cm": [4055], "bonded_neighbours_Å": {"F99": "H100 0.92", "H100": "F99 0.92"}, "bader_charges_e": {"F99": -0.77, "H100": 0.77}, "homo_lumo_gap_eV": {"r²SCAN+rVV10": 9.72, "HSE06-D3(BJ)": 10.73}}, {"state": "the adsorbed complex", "is": "a minimum off the path, the lowest that was found with the gas whole, which may lie at another site", "energy_eV": -1.27, "lengths_Å": {"F99–H100": 1.05, "F99–Ga87": 2.01, "H100–F97": 1.27}, "stiff_vibrations_per_cm": [1906, 3440], "bonded_neighbours_Å": {"Ga87": "N93 1.85, N81 1.93, N83 1.93, F99 2.01", "F97": "Ga85 1.89", "F99": "H100 1.05, Ga87 2.01", "H100": "F99 1.05"}, "bader_charges_e": {"Ga87": 1.67, "F97": -0.75, "F99": -0.77, "H100": 0.76, "sum over the atoms from the gas": -0.02}, "gap_eV": {"r²SCAN+rVV10": 1.99, "HSE06-D3(BJ)": 2.9}, "dipole_e_Å": -0.08, "other_bonds_since_the_reactants": "Ga87–F99 formed"}, {"state": "the path's start", "is": "a minimum", "energy_eV": -0.34, "lengths_Å": {"N91–H100": 1.73, "F99–H100": 0.98, "Ga86–F99": 2.1}}, {"state": "the saddle", "is": "a saddle", "energy_eV": -0.3, "lengths_Å": {"N91–H100": 1.38, "F99–H100": 1.1, "Ga86–F99": 1.98}, "angles_deg": {"F99–H100–N91": 179}, "imaginary_wavenumber_per_cm": 398, "stiff_vibrations_per_cm": [1662, 3245], "bonded_neighbours_Å": {"Ga86": "N92 1.83, N80 1.94, N82 1.94, F99 1.98", "N91": "H98 1.03, Ga74 1.99, Ga76 1.99, Ga85 2.13", "F99": "H100 1.10, Ga86 1.98", "H100": "F99 1.10"}, "bader_charges_e": {"Ga86": 1.66, "N91": -1.59, "F99": -0.75, "H100": 0.64, "sum over the atoms from the gas": -0.11}, "gap_eV": {"r²SCAN+rVV10": 1.94, "HSE06-D3(BJ)": 2.85}, "dipole_e_Å": -0.34}, {"state": "the path's end", "is": "a minimum", "energy_eV": -1.43, "lengths_Å": {"N91–H100": 1.03, "F99–H100": 1.85, "Ga86–F99": 1.8}, "stiff_vibrations_per_cm": [1621, 3241, 3364], "bonded_neighbours_Å": {"Ga86": "F99 1.80, N92 1.92, N82 1.98, N80 1.98", "N91": "H98 1.02, H100 1.03, Ga76 1.95, Ga74 1.95", "F99": "Ga86 1.80", "H100": "N91 1.03"}, "bader_charges_e": {"Ga86": 1.75, "N91": -1.47, "F99": -0.75, "H100": 0.51, "sum over the atoms from the gas": -0.24}, "gap_eV": {"r²SCAN+rVV10": 2.03, "HSE06-D3(BJ)": 2.94}, "dipole_e_Å": -0.46, "other_bonds_since_the_reactants": "Ga85–N92 formed, and Ga85–N91 parted"}]}, "structures": {"about": "Positions in Å of the reacting groups and the atoms that hold them, with the vacuum along +z. The minima and saddles are r²SCAN+rVV10's. The slab is periodic in its plane, so two bonded atoms may be printed a cell apart.", "the path's start": "Ga74 -0.05 -0.03 14.29; Ga76 2.84 1.54 14.29; N80 -0.91 1.70 14.23; N82 1.86 3.21 14.23; Ga85 2.66 -1.57 15.11; Ga86 0.07 3.19 14.95; N91 1.69 0.21 15.18; N92 -0.79 4.78 15.12; H98 1.77 0.07 16.19; F99 0.63 2.17 16.70; H100 1.04 1.42 16.23", "the saddle": "Ga74 -0.06 -0.04 14.29; Ga76 2.86 1.55 14.30; N80 -0.92 1.70 14.22; N82 1.87 3.21 14.22; Ga85 2.67 -1.59 15.11; Ga86 0.09 3.17 15.00; N91 1.66 0.28 15.24; N92 -0.78 4.77 15.12; H98 1.82 -0.02 16.21; F99 0.66 2.11 16.58; H100 1.10 1.29 15.99", "the path's end": "Ga74 -0.06 0.04 14.32; Ga76 2.79 1.58 14.32; N80 -0.93 1.79 14.25; N82 1.80 3.27 14.25; Ga85 3.11 -2.40 15.29; Ga86 0.04 3.26 15.17; N91 1.54 0.48 15.33; N92 -0.88 4.95 15.03; H98 1.96 -0.29 15.85; F99 0.39 2.61 16.80; H100 1.21 1.10 16.08"}, "notes_on_the_results": {"doubts": ["The path's start lies 0.93 eV above the adsorbed complex. No path up to it was converged, so a higher saddle may lie there."]}, "run_times": ["search for the lowest product with the learned potential PET-MAD and D3(BJ), 2 runs (98 to 100 atoms): 242 to 310 s each on 16 vCPUs (AMD EPYC).", "r²SCAN+rVV10 relaxation in VASP, with the learned potential PET-MAD choosing the steps, 3 runs (96 to 98 atoms): 533 to 744 s each on 16 vCPUs (AMD EPYC).", "r²SCAN+rVV10 single point in VASP, after a rough start in RPBE, 10 runs (96 to 100 atoms): 259 to 533 s each on 32 vCPUs (AMD EPYC, Intel Xeon).", "r²SCAN+rVV10 relaxation of a molecule in VASP, with the learned potential PET-MAD choosing the steps (2 atoms): 112 s on 8 vCPUs (AMD EPYC).", "r²SCAN+rVV10 single point of a molecule in VASP, after a rough start in RPBE (2 atoms): 94 s on 8 vCPUs (AMD EPYC).", "relaxations with the learned potential PET-MAD and D3(BJ) (98 atoms): 168 s on 8 vCPUs (AMD EPYC).", "search for the step's paths with the learned potential PET-MAD and D3(BJ) (100 atoms): 2,314 s on 16 vCPUs (AMD EPYC).", "starts for a second search with the learned potential PET-MAD and D3(BJ) (100 atoms): 229 s on 8 vCPUs (AMD EPYC).", "searches for saddles and their ends with a learned potential, and not DFT (100 atoms): 136 s on one shared H100.", "r²SCAN+rVV10 relaxation in VASP, with the learned potential PET-MAD choosing the steps, 4 runs (98 to 100 atoms): 455 to 836 s each on 32 vCPUs (AMD EPYC, Intel Xeon).", "r²SCAN+rVV10 search for saddles and their ends in VASP, with the learned potential PET-MAD choosing the steps (100 atoms): 3,361 s on 32 vCPUs (AMD EPYC).", "rev-vdW-DF2 single point of a molecule in VASP, after a rough start in RPBE (2 atoms): 34 s on 8 vCPUs (AMD EPYC).", "RPBE single point of a molecule in VASP, after a rough start in RPBE (2 atoms): 20 s on 8 vCPUs (AMD EPYC).", "HSE06-D3(BJ) single point of a molecule in VASP, after a rough start in RPBE (2 atoms): 30 s on 8 vCPUs (AMD EPYC).", "rev-vdW-DF2 single point in VASP, after a rough start in RPBE, 4 runs (98 to 100 atoms): 254 to 315 s each on 16 vCPUs (AMD EPYC).", "RPBE single point in VASP, after a rough start in RPBE, 4 runs (98 to 100 atoms): 216 to 272 s each on 16 vCPUs (AMD EPYC).", "HSE06-D3(BJ) single point in VASP, after a rough start in RPBE, 4 runs (98 to 100 atoms): 472 to 703 s each on 32 vCPUs (AMD EPYC, Intel Xeon).", "r²SCAN+rVV10 force constants by finite differences in VASP, 4 runs (98 to 100 atoms): 3,464 to 10,402 s each on 32 vCPUs (AMD EPYC, Intel Xeon).", "r²SCAN+rVV10 force constants by finite differences in VASP (2 atoms): 263 s on 8 vCPUs (AMD EPYC)."]}